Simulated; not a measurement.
{"material": "amorphous B₅₂Si₂₂Al₁₆Zn₁₀ oxide", "family": "silicate glasses and oxynitrides", "design": {"base": "B", "second": "Si", "second_percent": 22, "third": "Al", "third_percent": 16, "fourth": "Zn", "fourth_percent": 10, "nitrogen": 0}, "nominal_atomic_percent": {"Al": 6.25, "B": 20.31, "O": 60.94, "Si": 8.59, "Zn": 3.91}, "method": "One cell of this glass, which learned potentials quenched from the melt and DFT then relaxed. One cell's values scatter about the glass's. Springs kept the hot anions from pairing. So fast a quench leaves more disorder than a real glass has, and the composition may really crystallise or unmix. VASP then calculated the cells in r²SCAN+rVV10 at one k-point, without spin. A cell counts as relaxed if no force is over 0.15 eV/Å. A learned potential proposes how the ions follow a strain or a field, and directions in which it slides are pinned. That can leave one cell's modulus a fifth too high. The moduli are Voigt's averages, an upper bound. Neighbours are counted within 1.32 times the cation's usual distance to its three nearest anions, and their means are over the cations. The mean bond length averages each kind of bond's median. The formation energy is from the elements' crystals and molecules, whose runs had their own cutoff and k-meshes, with no correction. The electrons' responses are plain r²SCAN's. The spectrum is of independent electrons on a finer mesh, with the empty bands raised by HSE06's shift. Tauc's line is fitted where α is 30,000 to 200,000 per cm, and no gap is given where it ends well below the cells' lowest transitions. The index is at 633 nm, from ε∞ in a finite field, with that spectrum's dispersion.", "check_against_measurements": {"summary": "Against measurements on dense films and bulk glasses of oxides and oxynitrides, this method's mean error, and its root-mean-square error in a change, were: density 1% low and 5% (45 cases); Young's modulus 18% low and 21% (29 cases); index 1% high and 3% (34 cases); dielectric constant κ 3% low and 37% (76 cases); Tauc gap 13% low and 23% (31 cases, and 1 with no value). Over amorphous materials of all sorts, they were 1% high and 2% for 50 bond lengths, and 1% high and 13% for 53 coordination numbers. No formation energy or thermal conductivity was compared.", "properties": {"density": {"bar": "met", "least_change_taken_as_resolved": "12%"}, "Young's modulus": {"bar": "missed, with an error in a change of 21% (23% among films), against a bar of 11% and 64% for predicting no change", "least_change_taken_as_resolved": "26%"}, "refractive index": {"bar": "missed, with an error in a change of 4.1% among films, against a bar of 3.5% and 19% for predicting no change", "least_change_taken_as_resolved": "7%"}, "dielectric constant κ": {"bar": "missed, with an error in a change of 37% (45% among films), against a bar of 15% and 90% for predicting no change", "least_change_taken_as_resolved": "57%"}, "Tauc gap": {"bar": "missed, with an error in a change of 23%, against a bar of 9% and 39% for predicting no change", "least_change_taken_as_resolved": "26%"}, "mean bond length": {"bar": "missed, with an error in a change of 2.7% among films, against a bar of 2% and 22% for predicting no change", "least_change_taken_as_resolved": "4%"}, "mean coordination number": {"bar": "missed, with an error in a change of 13% (15% among films), against a bar of 10% and 69% for predicting no change", "least_change_taken_as_resolved": "17%"}}}, "atoms_in_the_cell": {"Al": 6, "B": 20, "O": 59, "Si": 8, "Zn": 4}, "density_g_per_cm3": 2.529, "youngs_modulus_gpa": 58.913, "mean_coordination": 3.605, "mean_bond_length_angstrom": 1.588, "formation_energy_ev_per_atom": -2.622, "bulk_modulus_gpa": 35.627, "shear_modulus_gpa": 24.058, "failures": [], "structure_from_the_learned_potential": {"cubic_cell_side_angstrom": 10.612, "positions_angstrom": {"Al": [[0.375, 4.555, 5.313], [6.467, 7.792, 3.543], [3.047, 6.481, 2.174], [0.891, 1.525, 0.884], [0.981, 0.259, 8.942], [3.293, 1.22, 2.332]], "B": [[2.909, 3.51, 2.038], [9.616, 1.571, 7.219], [7.063, 8.362, 6.001], [4.517, 3.662, 3.954], [6.406, 3.64, 5.406], [9.37, 7.12, 10.246], [3.133, 10.335, 0.233], [3.17, 8.0, 10.259], [9.244, 7.706, 4.722], [0.51, 7.585, 3.299], [4.992, 1.675, 5.906], [1.797, 3.996, 7.438], [6.825, 4.135, 9.366], [6.167, 2.081, 7.992], [8.38, 2.2, 5.201], [6.705, 0.16, 6.715], [10.262, 6.717, 6.612], [7.649, 0.747, 0.44], [6.146, 8.346, 0.875], [5.679, 5.684, 3.009]], "O": [[8.3, 10.582, 10.317], [9.686, 5.494, 6.213], [2.908, 4.771, 1.8], [10.217, 1.846, 1.954], [7.063, 4.313, 0.155], [0.65, 8.916, 3.638], [0.325, 1.813, 9.854], [0.534, 9.166, 8.899], [6.915, 6.196, 2.977], [6.468, 2.867, 9.071], [1.443, 6.881, 2.688], [10.528, 3.756, 3.865], [9.524, 2.782, 7.883], [3.262, 8.818, 4.252], [2.281, 2.472, 1.375], [7.918, 8.13, 4.687], [6.041, 7.938, 10.315], [8.366, 2.235, 3.823], [0.451, 6.766, 7.696], [6.987, 1.482, 1.227], [4.643, 6.587, 3.082], [5.957, 0.617, 5.695], [7.082, 7.297, 6.88], [2.497, 7.33, 9.254], [9.875, 7.845, 5.945], [2.942, 4.724, 7.224], [4.015, 0.314, 1.074], [1.627, 10.298, 5.667], [2.357, 0.702, 7.999], [3.469, 7.45, 0.819], [1.775, 0.139, 0.16], [5.171, 2.391, 7.15], [9.272, 1.452, 5.891], [6.321, 8.772, 2.066], [3.672, 1.277, 5.68], [6.878, 0.9, 7.875], [10.063, 0.459, 7.857], [5.493, 4.296, 2.952], [5.406, 2.81, 4.794], [3.741, 2.802, 3.015], [3.478, 9.326, 10.012], [3.869, 9.459, 6.735], [9.675, 4.098, 10.177], [6.31, 4.933, 5.486], [1.265, 3.945, 8.721], [5.736, 8.418, 5.096], [3.851, 6.868, 6.026], [3.712, 4.536, 4.639], [8.661, 3.986, 2.011], [1.563, 5.828, 5.231], [7.522, 2.984, 5.909], [1.107, 3.43, 6.419], [2.112, 0.359, 3.151], [9.838, 7.122, 3.646], [7.085, 5.166, 8.547], [8.671, 6.346, 0.55], [8.68, 7.849, 9.323], [0.106, 7.024, 10.269], [7.377, 9.581, 6.691]], "Si": [[10.501, 3.208, 9.11], [9.57, 2.919, 2.934], [3.044, 5.483, 5.776], [1.901, 9.756, 4.169], [4.131, 8.373, 5.561], [8.606, 4.753, 0.571], [2.878, 0.181, 6.589], [0.942, 7.613, 8.986]], "Zn": [[7.725, 5.457, 6.629], [6.908, 7.157, 8.798], [8.996, 9.637, 8.651], [6.712, 3.195, 1.941]]}}, "structure_relaxed_by_dft": {"cubic_cell_side_angstrom": 10.589, "positions_angstrom": {"Al": [[0.378, 4.499, 5.32], [6.439, 7.779, 3.527], [3.065, 6.476, 2.165], [0.864, 1.503, 0.89], [0.965, 0.261, 8.922], [3.262, 1.221, 2.335]], "B": [[2.897, 3.518, 2.003], [9.587, 1.577, 7.199], [7.056, 8.332, 5.983], [4.497, 3.653, 3.935], [6.36, 3.651, 5.405], [9.355, 7.138, 10.216], [3.128, 10.32, 0.222], [3.193, 7.996, 10.231], [9.219, 7.663, 4.715], [0.515, 7.533, 3.296], [4.976, 1.671, 5.892], [1.822, 3.961, 7.433], [6.818, 4.125, 9.362], [6.156, 2.071, 7.995], [8.335, 2.219, 5.193], [6.708, 0.159, 6.694], [10.258, 6.664, 6.609], [7.648, 0.731, 0.44], [6.133, 8.331, 0.853], [5.691, 5.663, 3.017]], "O": [[8.294, 10.542, 10.287], [9.671, 5.436, 6.217], [2.932, 4.776, 1.747], [10.162, 1.81, 1.958], [7.045, 4.325, 0.176], [0.643, 8.87, 3.636], [0.296, 1.81, 9.843], [0.576, 9.141, 8.847], [6.929, 6.176, 2.997], [6.459, 2.857, 9.073], [1.46, 6.838, 2.688], [10.53, 3.705, 3.868], [9.5, 2.789, 7.865], [3.252, 8.827, 4.243], [2.242, 2.475, 1.369], [7.898, 8.106, 4.676], [6.01, 7.929, 10.269], [8.307, 2.27, 3.814], [0.472, 6.719, 7.692], [6.989, 1.467, 1.232], [4.659, 6.584, 3.078], [5.954, 0.615, 5.673], [7.061, 7.269, 6.863], [2.525, 7.296, 9.24], [9.85, 7.788, 5.939], [2.96, 4.703, 7.211], [4.0, 0.317, 1.082], [1.598, 10.281, 5.659], [2.335, 0.742, 7.982], [3.487, 7.483, 0.837], [1.764, 0.139, 0.156], [5.154, 2.369, 7.149], [9.229, 1.463, 5.871], [6.328, 8.75, 2.046], [3.655, 1.27, 5.65], [6.889, 0.9, 7.854], [10.035, 0.462, 7.835], [5.493, 4.276, 2.946], [5.372, 2.805, 4.794], [3.727, 2.801, 2.991], [3.479, 9.326, 9.957], [3.842, 9.451, 6.734], [9.644, 4.13, 10.141], [6.26, 4.944, 5.478], [1.27, 3.927, 8.711], [5.719, 8.41, 5.089], [3.826, 6.866, 6.008], [3.688, 4.54, 4.604], [8.671, 3.999, 2.01], [1.538, 5.801, 5.251], [7.479, 2.997, 5.913], [1.142, 3.38, 6.409], [2.059, 0.366, 3.132], [9.816, 7.074, 3.64], [7.096, 5.146, 8.533], [8.646, 6.373, 0.553], [8.666, 7.844, 9.274], [0.118, 7.041, 10.259], [7.387, 9.556, 6.68]], "Si": [[10.469, 3.212, 9.1], [9.543, 2.909, 2.931], [3.038, 5.47, 5.763], [1.875, 9.741, 4.159], [4.116, 8.372, 5.555], [8.59, 4.779, 0.583], [2.85, 0.197, 6.58], [0.968, 7.59, 8.964]], "Zn": [[7.713, 5.428, 6.615], [6.892, 7.123, 8.78], [8.919, 9.622, 8.553], [6.705, 3.175, 1.936]]}}, "run_times": ["melt and quench on the learned potential PET-MAD-S 1.6 (with VASP's single points, to correct its pressure), 6 runs (97 to 102 atoms): 3,743 to 3,987 s each on 4 vCPUs (Intel Xeon).", "r²SCAN+rVV10 relaxation in VASP, 6 runs (97 to 102 atoms): 630 to 1,881 s each on 16 vCPUs (AMD EPYC, Intel Xeon).", "r²SCAN response to a field in VASP, 4 runs (97 to 102 atoms): 660 to 1,943 s each on 16 vCPUs (AMD EPYC, Intel Xeon).", "r²SCAN+rVV10 force constants in VASP, 4 runs (97 to 102 atoms): 1,220 to 1,650 s each on 16 vCPUs (AMD EPYC, Intel Xeon).", "r²SCAN+rVV10 elastic constants in VASP, 6 runs (97 to 102 atoms): 1,466 to 2,540 s each on 16 vCPUs (AMD EPYC, Intel Xeon).", "HSE06 levels in VASP, 4 runs (97 to 102 atoms): 102 to 390 s each on 16 vCPUs (AMD EPYC, Intel Xeon).", "r²SCAN optical spectrum in VASP, 4 runs (97 to 102 atoms): 314 to 499 s each on 16 vCPUs (AMD EPYC, Intel Xeon).", "r²SCAN response to a field in VASP (again, by damped steps, as the Born charges had missed their sum rule) (100 atoms): 2,029 s on 16 vCPUs (AMD EPYC)."]}